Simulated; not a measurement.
{"step": "CH3OH* → CH2OH* + H*", "face": "γ-TiAl(110)", "about": "Part of a network of reactions for the thermal atomic layer deposition of TiAl on itself. The slab was cut from the crystal at rev-vdW-DF2's lattice (a = 2.808, c = 4.064 Å), and is 8.4 Å thick, with its lowest 57% of atoms held and Al outermost. Its indices are those of the usual four-atom cell, whose a is √2 times that one. In rev-vdW-DF2 it had the lowest surface energy, by only 1 to 3%, of 8 endings of 5 low-index faces that aren't polar, each in its smallest cell, at chemical potentials midway between those of the film's equilibria with its two neighbouring solids. In rev-vdW-DF2's tests of this slab with Cl, CO and an adatom, a finer k-mesh than the energies' moved an energy of adsorption by up to 0.02 eV (1.3%), a wider cell (where the site was the same) by 0.02 eV (1.4%), and more held layers by 0.09 eV (6.0%), where the percentages are of those energies' mean size. The film is taken to be this form of the crystal, though it may grow in another, or be amorphous. The clean slab has no moment in rev-vdW-DF2, but r²SCAN+rVV10 has a magnetic state that is 5 meV an atom lower, which isn't used.", "method": "Plane-wave PAW DFT in our DFT code. rev-vdW-DF2 made the structures and vibrations, from starts that learned potentials proposed, and r²SCAN+rVV10, optB88-vdW and RPBE are single points on those structures. optB88-vdW is close kin to rev-vdW-DF2, so their agreement shows little, and RPBE has no dispersion, so it binds large fragments too weakly. A star marks what is adsorbed. Each fragment is alone in its cell on a clean face, where a film that grows is crowded and rough. Energies are electronic, with no zero-point energy unless they say so. The slab is Al48Ti36, with its lowest 48 atoms held, in a cell of 1.37 nm² by 25 Å, with a dipole correction. Its k-mesh is 2×2 shifted for structures and 3×3 for energies, which are extrapolated from a Gaussian smearing of 0.2 eV. Each energy had a search for lower electronic states. rev-vdW-DF2's also tested for a magnet, and the other methods have spin only where it found one. Wavenumbers are with the slab held still, so by the reduced mass the stretch of a bond to one of its atoms is too low, by up to about half where that atom is much the lighter. Reactants and products are each at their lowest found, and apart, from runs that aren't among those timed here. Free molecules and solids were relaxed in rev-vdW-DF2 too, in cells and meshes of their own, and each method has one cutoff for them and the slab. Atoms count as bonded within 1.22 times the sum of their covalent radii plus 0.1 Å, and hollows of different stacking aren't told apart.", "search": "The learned potential PET-MAD began 18 scans and 40 guesses with the bonds half made, and refined the lowest, which it also tried at 24 other places. Another learned potential climbed from 32 copies of the lowest tops. DFT tried 4 of the lowest paths, and a lower one may exist. Moves between sites and conformers are taken to be faster than the step. One calculator jumped between all these structures, which is the likely cause of any warning on its trajectory's energy.", "known_errors": ["Against 15 barriers of small molecules on Ru, Rh, Ir and NiAl, derived from measurements (three are those of functionals that match molecular beams, one of them RPBE), the mean absolute error was 0.41 eV (46% of the mean size) in rev-vdW-DF2, 0.50 (55%) in r²SCAN+rVV10, 0.35 (39%) in optB88-vdW and 0.16 (18%) in RPBE. On average rev-vdW-DF2 put the 7 from the gas 0.56 eV (77%) too low, the 5 splittings on the surface 0.29 eV (31%) too low and the 3 recombinations 0.28 eV (22%) too high. In rev-vdW-DF2, 29 differences between them of over 0.2 eV (0.87 on average) were 58% off, and 86% had the right sign. So rev-vdW-DF2 missed our pass mark (0.2 eV and 25%, with differences under 50% off and 85% right in sign). RPBE met it. Trends between faces are barely tested. No measured case had a halogen, a precursor or a large ligand, or was on Mo or a silicide.", "A random 162 steps were searched again on PET-MAD alone, about three times as hard and from another seed. In rev-vdW-DF2 its top was over 0.1 eV lower (about 14% of a typical barrier) in 24, and that much higher in 11. Only 10 of the lower ones were converged saddles that lead to the products, and those were at most 0.5 eV lower.", "As a test of the program alone, VASP made r²SCAN+rVV10 single points on the same structures for 1099 steps of smaller fragments without spin. Its barriers differed from our DFT code's by a mean 0.004 eV (0.6% of their mean size), and by at most 0.03."], "outcome": "The top is a saddle that was converged on DFT's forces, with a negative curvature along its mode. DFT relaxations from its two sides gave the structures before and after it. Those could stop at 0.05 eV/Å, so either may be a shelf and no true minimum.", "top_above_the_reactants_eV": {"rev-vdW-DF2": 1.61, "r²SCAN+rVV10": 1.71, "optB88-vdW": 1.67, "RPBE": 1.81, "range": "0.20 eV, 12% of their mean size (0.10 eV without RPBE)"}, "top_above_the_free_molecule_eV": {"rev-vdW-DF2": 0.9, "r²SCAN+rVV10": 0.9, "optB88-vdW": 0.94, "RPBE": 1.51, "range": "0.61 eV, 57% of their mean size (0.04 eV without RPBE)", "signs": "agree"}, "reaction_energy_eV": {"rev-vdW-DF2": 0.06, "r²SCAN+rVV10": 0.06, "optB88-vdW": 0.03, "RPBE": 0.26, "range": "0.23 eV, 224% of their mean size (0.03 eV without RPBE)", "signs": "too near zero to tell"}, "rates": {"about": "By transition-state theory, at kT/h over the highest in free energy of the top and the two sides, with no tunnelling, diffusion or count of equivalent paths. Where two fragments meet, a constant is per site, and is to be multiplied by both coverages. The adsorbate's atoms vibrate harmonically on a rigid slab, with imaginary modes and those under 50 cm⁻¹ raised to that, which understates the entropy of what is loosely bound.", "°C": [200, 300, 400], "forward": {"rev-vdW-DF2_zero_point_change_to_the_top_eV": -0.19, "rev-vdW-DF2_prefactor_over_the_top_at_300_°C_per_s": "4.1e+11", "log10_rate_constant_per_s": {"rev-vdW-DF2": [-3.5, -0.9, 1.0], "r²SCAN+rVV10": [-4.5, -1.7, 0.3], "optB88-vdW": [-4.2, -1.4, 0.6], "RPBE": [-5.6, -2.6, -0.5], "range": [2.1, 1.7, 1.5], "range_without_RPBE": [1.0, 0.8, 0.7]}}, "backward": {"rev-vdW-DF2_zero_point_change_to_the_top_eV": -0.05, "rev-vdW-DF2_prefactor_over_the_top_at_300_°C_per_s": "6.0e+12", "log10_rate_constant_per_s": {"rev-vdW-DF2": [-3.3, -0.5, 1.5], "r²SCAN+rVV10": [-4.3, -1.3, 0.8], "optB88-vdW": [-4.2, -1.2, 0.9], "RPBE": [-3.2, -0.4, 1.6], "range": [1.1, 0.9, 0.8], "range_without_RPBE": [1.0, 0.8, 0.7]}}, "from_the_gas": {"about": "Of an ideal gas that is trapped at every collision, and then either leaves or takes this step, on 15 sites a nm².", "collisions_per_site_and_s_at_10_Pa": [14000.0, 13000.0, 12000.0], "log10_chance_per_collision": {"rev-vdW-DF2": [-12.5, -11.0, -9.9], "r²SCAN+rVV10": [-12.5, -11.0, -9.9], "optB88-vdW": [-12.9, -11.3, -10.2], "RPBE": [-19.0, -16.4, -14.5], "range": [6.5, 5.4, 4.6], "range_without_RPBE": [0.4, 0.3, 0.3]}}}, "in_rev-vdW-DF2": {"apart": {"CH3OH*": "O to 1 Al", "CH2OH*": "C to 1 Al; O to 1 Al", "H*": "H to 1 Al and 2 Ti"}, "along_the_path": {"before": {"eV_against_the_top_on_the_structures_mesh": -1.6, "parting_C1–H3_Å": 1.1, "bonded": "O to 1 Al"}, "top": {"eV_against_the_top_on_the_structures_mesh": 0.0, "parting_C1–H3_Å": 1.54, "bonded": "C to 1 Al; H to 1 Al; O to 1 Al"}, "after": {"eV_against_the_top_on_the_structures_mesh": -1.73, "parting_C1–H3_Å": 2.81, "bonded": "C to 1 Al; H to 1 Al and 2 Ti; O to 1 Al"}}, "at_the_top": {"bonds_to_the_slab_Å": {"C1–Al(s)": [2.3], "H3–Al(s)": [1.76], "O5–Al(s)": [2.07]}, "own_bonds_Å": {"C1–H2": 1.1, "C1–H4": 1.1, "C1–O5": 1.46, "O5–H6": 1.0}, "bader_charge_e": -0.86, "bader_charges_e": {"C1": 0.06, "H2": 0.05, "H3": -0.34, "H4": 0.04, "O5": -1.2, "H6": 0.52}, "work_function_eV": {"clean": 4.29, "with_it": 4.04}, "largest_move_of_a_slab_atom_Å": 0.14, "wavenumbers_cm-1": "1340i 107 142 177 252 351 605 653 789 878 1066 1100 1309 1340 1447 2940 3012 3146", "structure_Å": "C1 0.00 0.00 1.99; H2 -0.94 0.24 2.51; H3 0.69 0.50 0.71; H4 0.85 0.34 2.59; O5 0.04 -1.45 1.84; H6 0.96 -1.70 1.55; Al(s) -0.90 0.81 0.04; Al(s) -0.85 -2.05 0.06"}}, "notes": ["No barrier was sought between the gas and its adsorbed state."], "run_times": ["a search for a fragment's poses with the learned potential PET-MAD (90 atoms): 159 s on 16 vCPUs (AMD EPYC).", "a search for a step's saddles with the learned potential PET-MAD (90 atoms): 1,133 s on 16 vCPUs (AMD EPYC).", "rev-vdW-DF2 search for a saddle and its ends in our DFT code, with the learned potential PET-MAD choosing the steps, 2 runs (90 atoms): 594 to 1,749 s each on 16 vCPUs (AMD EPYC, Intel Xeon).", "rev-vdW-DF2 relaxation of a slab in our DFT code (84 atoms): 24 s on 16 vCPUs (AMD EPYC).", "rev-vdW-DF2 single point on a slab in our DFT code, with a search for lower electronic states, 3 runs (84 to 90 atoms): 22 to 304 s each on 16 vCPUs (AMD EPYC).", "r²SCAN+rVV10 single point on a slab in our DFT code, with a search for lower electronic states, 2 runs (84 to 90 atoms): 85 to 329 s each on 16 vCPUs (AMD EPYC, Intel Xeon).", "optB88-vdW single point on a slab in our DFT code, with a search for lower electronic states, 2 runs (84 to 90 atoms): 35 to 58 s each on 16 vCPUs (AMD EPYC).", "RPBE single point on a slab in our DFT code, with a search for lower electronic states, 2 runs (84 to 90 atoms): 26 to 61 s each on 16 vCPUs (AMD EPYC).", "searches for saddles and their ends with a learned potential, and not DFT (90 atoms): 8 s on one shared H100.", "rev-vdW-DF2 force constants of an adsorbate by finite differences in our DFT code (90 atoms): 553 s on 16 vCPUs (AMD EPYC)."]}